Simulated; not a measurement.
{"property": "energy of a planar fault", "host": "InP", "host_structure": "zinc-blende", "fault": "extrinsic stacking fault on (1 1 1)", "series": ["The extrinsic stacking fault on (1 1 1) in zinc-blende crystals", "Planar faults in zinc-blende InP"], "definition": "The energy is the excess over the perfect crystal, for each unit of the fault's area.", "method": "r²SCAN, with plane waves and PAW, in a periodic cell of 32 atoms with no vacuum, and one fault in its 55 Å. The stacking defines the structure, so none was searched for. The atoms and the cell relaxed along the normal, keeping the threefold symmetry. The plane waves faded out smoothly about a cutoff of 360 eV, with Gaussian smearing of 0.01 eV, and energies are taken to zero width. It was relaxed on 7×7×1 k-points, and its energy is on 11×11×1. The DFT code's search for lower electronic states ran on each final structure, and included magnetic ones. HSE06, PBEsol and LDA repeated it as single points on r²SCAN's structures, at 300, 300 and 300 eV. The structures were scaled by 0.995 for PBEsol and 0.987 for LDA, which brings the pure host to that functional's own volume. HSE06 took the coarser mesh, and its energies add r²SCAN's change from that to the finer one. TASK gave band edges alone. There is no spin–orbit coupling, and no vibration or temperature. Neighbours are listed out to 3.12 Å, or to 1.22 times the nearest one's distance if that is more.", "known_errors": "Against measured intrinsic, I2 and single Shockley faults in 20 semiconductors, the median error was 10% (6 mJ/m²) in r²SCAN, 11% in HSE06, 18% in PBEsol and 29% in LDA. r²SCAN missed by a factor of 1.7 to 4.6 in ZnO, where it was low, and in GaN, InN, BeO, ZnS and ZnSe, where it was high. Other stackings' energies weren't checked. Cells half as long again moved 14 faults' energies by 1.2 mJ/m² (0.5%) on average, and at most by 9 (2.5%).", "fault_energy_mJ_per_m2": {"r2SCAN": 19.0, "HSE06": 16.2, "PBEsol": 18.4, "LDA": 21.3}, "agreement": "The methods agree on the sign. They span 5.1, or 27% of their mean size.", "band_edges": {"about": "These are one-electron levels of the repeated cell, with no exciton. Each shift is from the perfect crystal's edge, aligned by the atoms' potentials midway between faults, and a narrowing over the gap means that the bands overlap. r²SCAN looked for the edges at the crystal's valleys and along lines of the plane's zone, and the other functionals took its best k-points, which are in the cell's first two reciprocal vectors. A share is a level's within 6 Å of a fault's middle, where 25% of the atoms lie. A level that the fault binds weakly or repels depends on the faults' spacing, and on the field that their steps of potential leave between them. A shift away from the gap comes from the repetition, and a lone fault has none. Against 12 measured falls of an exciton's energy at stacking faults, HSE06's narrowing had a median error of 23% (0.03 eV). It was within 15% for six of seven faults in 4H-SiC and 78% too large for the (4,1) fault, and 31 to 52% too small in GaN, ZnO and GaAs. Other boundaries' levels weren't checked. Cells half as long again moved five narrowings by 0.02 eV (14%) on average, and more than doubled 3C-SiC's, which is polar.", "HSE06": {"perfect_gap_eV": 1.35, "narrowing_eV": -0.005, "last_filled_level": {"shift_eV": 0.008, "share_near_a_fault": 0.4, "k_in_the_plane": [0.0, 0.0]}, "first_empty_level": {"shift_eV": 0.012, "share_near_a_fault": 0.21, "k_in_the_plane": [0.0, 0.0]}}, "r2SCAN": {"perfect_gap_eV": 1.03, "narrowing_eV": -0.004, "last_filled_level": {"shift_eV": 0.008, "share_near_a_fault": 0.39, "k_in_the_plane": [0.0, 0.0]}, "first_empty_level": {"shift_eV": 0.012, "share_near_a_fault": 0.21, "k_in_the_plane": [0.0, 0.0]}}, "TASK": {"perfect_gap_eV": 1.811, "narrowing_eV": -0.006, "last_filled_level": {"shift_eV": 0.007, "share_near_a_fault": 0.36, "k_in_the_plane": [0.0, 0.0]}, "first_empty_level": {"shift_eV": 0.013, "share_near_a_fault": 0.2, "k_in_the_plane": [0.0, 0.0]}}, "agreement_on_the_narrowing": "Every method is within 0.01 of zero."}, "rise_in_an_electron's_potential_energy_across_the_fault_towards_the_cation_face_eV": {"r2SCAN": 0.03, "HSE06": 0.038, "PBEsol": 0.024, "LDA": 0.016}, "at_the_fault_r2SCAN": {"energy_for_each_cell_of_the_plane_meV": 17.9, "area_of_that_cell_ang2": 15.11, "on_the_coarser_mesh_mJ_per_m2": 18.8, "expansion_along_the_normal_ang": 0.016, "before_relaxing_mJ_per_m2": 19.5, "layers_by_cubic_or_hexagonal_stacking": "ccccccchchcccccc", "nearest_inequivalent_atoms": [{"element": "In", "height_ang": -4.7, "stacking": "hexagonal", "neighbours_ang": "3 P at 2.559, 1 P at 2.565", "bader_charge_e": 0.98}, {"element": "P", "height_ang": -2.13, "stacking": "hexagonal", "neighbours_ang": "3 In at 2.557, 1 In at 2.565", "bader_charge_e": -0.98}, {"element": "In", "height_ang": -1.28, "stacking": "cubic", "neighbours_ang": "4 P at 2.557", "bader_charge_e": 0.98}, {"element": "P", "height_ang": 1.28, "stacking": "cubic", "neighbours_ang": "4 In at 2.558", "bader_charge_e": -0.98}, {"element": "In", "height_ang": 2.13, "stacking": "hexagonal", "neighbours_ang": "3 P at 2.559, 1 P at 2.565", "bader_charge_e": 0.98}, {"element": "P", "height_ang": 4.7, "stacking": "hexagonal", "neighbours_ang": "3 In at 2.557, 1 In at 2.565", "bader_charge_e": -0.98}]}, "perfect_crystal_r2SCAN": {"space_group": "F-43m (216)", "unstrained_cell_to_which_the_indices_refer": {"a_ang": 5.907, "b_ang": 5.907, "c_ang": 5.907, "alpha": 90.0, "beta": 90.0, "gamma": 90.0}, "bulk_modulus_at_fixed_shape_and_sites_GPa": 68, "unstrained_gap_eV": 1.03, "atoms": [{"element": "P", "neighbours_ang": "4 In at 2.558", "bader_charge_e": -0.98}, {"element": "In", "neighbours_ang": "4 P at 2.558", "bader_charge_e": 0.98}]}, "structure_r2SCAN": {"space_group": "P3m1 (156)", "cell_ang": [[4.177, 0.0, 0.0], [2.088, 3.617, 0.0], [0.0, 0.0, 54.582]], "atoms_ang": ["In 0.000 0.000 -0.008", "P 0.000 0.000 2.550", "In 4.177 2.411 3.402", "P 4.177 2.411 5.960", "In 2.088 1.206 6.813", "P 2.088 1.206 9.371", "In 0.000 0.000 10.223", "P 0.000 0.000 12.781", "In 4.177 2.411 13.633", "P 4.177 2.411 16.191", "In 2.088 1.206 17.044", "P 2.088 1.206 19.601", "In 0.000 0.000 20.454", "P 0.000 0.000 23.011", "In 4.177 2.411 23.867", "P 4.177 2.411 26.432", "In 0.000 0.000 27.284", "P 0.000 0.000 29.840", "In 2.088 1.206 30.696", "P 2.088 1.206 33.261", "In 0.000 0.000 34.113", "P 0.000 0.000 36.670", "In 4.177 2.411 37.522", "P 4.177 2.411 40.080", "In 2.088 1.206 40.933", "P 2.088 1.206 43.491", "In 0.000 0.000 44.343", "P 0.000 0.000 46.901", "In 4.177 2.411 47.753", "P 4.177 2.411 50.311", "In 2.088 1.206 51.164", "P 2.088 1.206 53.722"]}, "run_times": ["r²SCAN relaxation of the perfect crystal, in the DFT code (2 atoms): 7 s on 8 vCPUs (AMD EPYC).", "r²SCAN relaxation of a fault, with single points of it and of the perfect crystal, in the DFT code (32 atoms): 303 s on 16 vCPUs (AMD EPYC).", "HSE06 single points on r²SCAN's structures, in the DFT code (32 atoms): 509 s on 16 vCPUs (Intel Xeon Platinum 8488C).", "PBEsol search for the perfect crystal's volume, in the DFT code (2 atoms): 4 s on 8 vCPUs (AMD EPYC).", "PBEsol single points on r²SCAN's structures, in the DFT code (32 atoms): 118 s on 16 vCPUs (Intel Xeon 6975P-C).", "LDA search for the perfect crystal's volume, in the DFT code (2 atoms): 4 s on 8 vCPUs (AMD EPYC).", "LDA single points on r²SCAN's structures, in the DFT code (32 atoms): 276 s on 16 vCPUs (Intel Xeon).", "TASK single points on r²SCAN's structures, in the DFT code (32 atoms): 279 s on 16 vCPUs (AMD EPYC)."]}